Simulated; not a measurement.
{"formula": "Cu6AuSn", "space_group": "P-6m2", "property": "Mössbauer parameters", "of": {"nucleus": "119Sn"}, "method": {"name": "r²SCAN", "program": "dft", "known_error": "In our tests its isomer shifts missed 27 measured ones by 0.12 mm/s on average, and its splittings were typically a quarter off, and too large for tin(II)."}, "notes": ["The parameters are for atoms at rest. Velocities are for the γ ray of 23.87 keV. The splitting has the sign of eQVzz, for the excited level's tabulated quadrupole moment Q of −132 mb (Stone, IAEA, INDC(NDS)-0833, 2021).", "The isomer shift is against CaSnO₃ or SnO₂, from the density at the nucleus by a straight line that is fitted to the measured shifts of 27 sites. How well it ranks similar crystals hasn't been tested.", "Spin–orbit coupling is left out, which can move the gradients at and beside Au and Sn. In our tests it moved some heavy elements' by next to nothing, and Bi's in Bi₂Se₃ by over half."], "caution": "Some of these results are doubtful; see the notes after them.", "structure": {"cell": {"a": 5.363, "c": 4.328}, "sites": [["Cu", "3j", 0.5084, 0.4916, 0], ["Cu", "3k", 0.8265, 0.1735, 0.5], ["Au", "1a", 0, 0, 0], ["Sn", "1d", "1/3", "2/3", 0.5]], "relaxed_in": "r²SCAN", "starting_structure": "a calculated one from the Alexandria database"}, "values": {"sites": {"Sn": {"isomer_shift_mm_per_s": 1.62, "quadrupole_splitting_mm_per_s": 0.01}}}, "ground_state": {"method": "r²SCAN", "program": "dft", "energy_above_hull_meV_per_atom": 32, "magnetic_order": "none"}, "notes_on_the_results": {"notes": ["At Sn, a coarser mesh of k-points changes the quadrupole splitting by 0.01 mm/s.", "So its gradient, in 10²¹ V/m², isn't given as a value: Vzz = −0.138 along c and η = 0.67.", "By Löwdin's projections, Sn's valence shell holds 1.54 s and 3.45 p electrons, of which the p orbital along the axis of Vzz holds 1.17 electrons, and the two across it 1.14 each on average. These counts move charge from anions to cations, so they compare only between sites with like neighbours, and to about 0.03 electron. In our tests an imbalance of under 0.2 electron followed the gradient poorly. In a few test crystals an s electron was worth about +3.6 mm/s of shift, and a p electron −0.4.", "The remaining notes are on the crystal's structure and ground state.", "The crystal's relaxation began in space group Amm2 with 8 atoms in the primitive cell, and ended within 0.03 Å of the higher symmetry of space group P-6m2."]}, "run_times": {"this_property": ["r²SCAN single point with electric field gradients, 2 runs (8 atoms): 36 s (1,728 k-points) and 63 s (3,510 k-points) on 16 vCPUs (AMD EPYC).", "r²SCAN single point (8 atoms, 864 k-points): 57 s on 4 vCPUs (AMD EPYC).", "Together these used 30 vCPU-minutes."]}}